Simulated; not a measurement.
{"formula": "MgSe", "space_group": "Fm-3m", "property": "large polarons", "method": {"name": "r²SCAN, by Fröhlich's model and Feynman's solution of it, from the band masses, the Born charges and the vibrations at Γ", "program": "dft", "known_error": "In our tests on six simple semiconductors and halides, the electrons' coupling lay within 20% of the value that follows from measurements in five (listed by Devreese, arXiv:cond-mat/0004497) and was half of it in CuCl (whose measured phonon we took from memory), and holes, edges of d or f bands and compounds of Pb, Bi or Po weren't tested."}, "notes": ["Spin–orbit coupling is left out. Where the edge is made of the p, d or f levels of Se, it can change a mass severalfold, and the other values change with the mass.", "Masses are in electron masses, at the polar phonons' energy from each band edge, and α is the Fröhlich coupling. The model leaves out short-range forces, which can trap a carrier whatever its α.", "The remaining notes are on the crystal's structure and ground state.", "A real form can lie above another if it is made at high pressure or temperature. DFT can also misrank two forms, as r²SCAN puts rutile above anatase, and hcp Co above bcc.", "The gap in r²SCAN is typically 20 to 30% too narrow, by our tests."], "values": {"electron_frohlich_coupling": 1.2, "electron_polaron_binding_meV": 47, "electron_polaron_mass_m_e": 0.38, "hole_frohlich_coupling": 2.19, "hole_polaron_binding_meV": 88, "hole_polaron_mass_m_e": 1.5, "mean_longitudinal_polar_phonon_meV": 39}, "structure": {"cell": {"a": 5.473}, "sites": [["Mg", "4a", 0, 0, 0], ["Se", "4b", 0.5, 0.5, 0.5]], "relaxed_in": "r²SCAN", "starting_structure": "a measured one from the Crystallography Open Database"}, "ground_state": {"method": "r²SCAN", "program": "dft", "energy_above_hull_meV_per_atom": 11, "magnetic_order": "none"}, "notes_on_the_results": {"notes": ["ε∞ is 5.76 and ε₀ is 17.2, and 1/ε∞ − 1/ε₀, as a mean over directions, is 0.115. The longitudinal polar modes that screen most lie at about 39 meV.", "Electrons, at X: the conductivity mass is 0.30, and α uses ⟨√m⟩² = 0.31. Summed over the polar modes, α is 1.20, and with a mean phonon of 39 meV the length √(ħ/2mω) is 17.8 Å. The polaron is bound by 47.4 meV, and its mass is 0.38.", "Holes, at Γ: the conductivity mass is 0.91, and α uses ⟨√m⟩² = 1.0, over 3 bands. Summed over the polar modes, α is 2.19, and with a mean phonon of 39 meV the length √(ħ/2mω) is 9.8 Å. The polaron is bound by 87.8 meV, and its mass is 1.5. With the band's anisotropy, the coupling is taken to add to the polaron's mass as α = 2.53 would in a round band. The bands' mixing, which is left out, would make the polaron heavier. By direction and band, the masses run from about 0.15 to 6.4 or more, so one mass stands for them only roughly.", "The remaining notes are on the crystal's structure and ground state.", "The crystal lies 11 meV per atom above another structure of this formula, one from the Materials Project in space group P6_3mc."]}, "run_times": {"this_property": ["r²SCAN DFPT Γ-point phonons, permittivity and Born charges with their ground state (2 atoms, 6×6×6 k-mesh, 6×6×6 k-mesh for the field's response in a reduced basis): 24 s on 4 vCPUs (Intel Xeon 6975P-C).", "r²SCAN single point with band energies, 2 runs (2 atoms, 6×6×6 k-mesh): 3 s (bands at 56 k-points) and 3 s (bands at 49 k-points) on 4 vCPUs (Intel Xeon).", "Together these used 2.0 vCPU-minutes."]}}